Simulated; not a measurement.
{"formula": "Ba2NdPaO6", "space_group": "Fm-3m", "property": "band gap", "method": {"name": "HSE06, without phonons or spin–orbit coupling, but for the values that name the coupling", "program": "our DFT code", "known_error": "In our three tests on gaps that end in an empty f level, HSE06 without spin–orbit coupling lay 0 to 1.1 eV above the measured optical gap."}, "notes": ["Real 4f levels can lie within the gap, and absorb light below it.", "The remaining notes are on the crystal's structure and ground state.", "Few compounds of Pa have been made, so a missing competing phase is likelier than usual.", "Nd is calculated as trivalent, with its 4f electrons held in the core, so their moment and levels are left out. Its PAW file is pslibrary's, regenerated with an added f projector that was set by agreement with VASP.", "The ground state's values with spin–orbit coupling are our DFT code's without it, plus the changes that VASP finds in r²SCAN, since our DFT code can't add it with our PAW files that hold 4f electrons in the core."], "caution": "The crystal's structure or ground state is in some doubt; see the notes after the results.", "structure": {"cell": {"a": 8.978}, "sites": [["Ba", "8c", 0.25, 0.25, 0.25], ["Nd", "4a", 0, 0, 0], ["Pa", "4b", 0.5, 0.5, 0.5], ["O", "24e", 0.2588, 0, 0]], "relaxed_in": "r²SCAN", "starting_structure": "a calculated one from the Materials Project"}, "values": {"band_gap_eV": 5.24, "gap_type": "indirect", "valence_top_at": "X", "conduction_bottom_at": "Γ", "least_direct_gap_eV": 5.36, "least_direct_gap_at": "Γ", "band_gap_with_spin_orbit_eV": 4.82, "least_direct_gap_with_spin_orbit_eV": 4.96}, "ground_state": {"method": "r²SCAN", "program": "our DFT code", "energy_above_hull_meV_per_atom": 28, "band_gap_eV": 3.89, "band_gap_with_spin_orbit_eV": 3.48, "magnetic_order_without_4f_moments": "none"}, "notes_on_the_results": {"notes": ["The gap with spin–orbit coupling is HSE06's, less the 0.42 eV that the coupling takes from the gap in VASP's r²SCAN on this structure. That is only an estimate, and may be too wide, since VASP's band edges weren't searched for. The least direct gap with it is estimated in the same way. The coupling can't be added in our DFT code, since our PAW files with 4f electrons in the core are only scalar-relativistic.", "The remaining notes are on the crystal's structure and ground state.", "The ground state's band edges weren't searched for again with spin–orbit coupling, so its gap with that may be too wide."]}, "run_times": {"this_property": ["Our DFT code, HSE06 single point with band energies, 2 runs (10 atoms, 3×3×3 k-mesh): 26 s (bands at 1 k-point) and 31 s (bands at 3 k-points) on 16 vCPUs (Intel Xeon)."]}}